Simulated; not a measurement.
{"formula": "BaH2", "space_group": "Pnma", "property": "Seebeck coefficient against doping and temperature", "of": {"carriers": "holes"}, "method": {"name": "Boltzmann equation at a constant relaxation time, on HSE06's bands with spin–orbit coupling, as our own script fitted them to its levels and r²SCAN's", "program": "The DFT code and BoltzTraP2 26.3.1", "known_error": "In our only tests with gaps over 1 eV in r²SCAN, on three oxides and TiCoSb, whose gaps reach 2.2 eV, it fell short of all 14 measured coefficients, typically by a third."}, "notes": ["BoltzTraP2 interpolated the bands from 330 k-points that symmetry leaves distinct, and misses further points near the edges by about 3 meV.", "Each mass is that of one parabolic band with as many holes and the same conductivity or Seebeck coefficient.", "The values without an axis are for grains of all orientations side by side.", "While one sign of carrier conducts, the coefficient depends on how the relaxation time changes with energy, and not on its length. The second set of values has scattering in proportion to the density of states, which in doped crystals missed measurements by more, nearly always falling short, and sometimes had the wrong sign.", "The highest power factor is sought among the dopings of 10¹⁷ to 10²¹ per cm³ that give the coefficient the carriers' own sign, and leave the Fermi level within 0.5 eV of the gap.", "Doping only moves the Fermi level in the static crystal's bands, which is crude at 10²¹ per cm³. Phonon drag and polarons are left out, and whether the crystal can be so doped or so heated isn't calculated.", "The remaining notes are on the crystal's structure and ground state.", "The gap in r²SCAN is typically 20 to 30% too narrow, by our tests."], "caution": "The crystal's structure or ground state is in some doubt; see the notes after the results.", "structure": {"cell": {"a": 6.806, "b": 4.147, "c": 7.867}, "sites": [["Ba", "4c", 0.2394, 0.25, 0.1136], ["H", "4c", 0.3545, 0.25, 0.4292], ["H", "4c", 0.4712, 0.25, 0.8197]], "relaxed_in": "r²SCAN", "starting_structure": "a measured one from the Crystallography Open Database"}, "values": {"net_doping_per_cm3": [1e+18, 1e+19, 1e+20, 1e+21], "seebeck_coefficient_microvolt_per_K": {"300 K": [607, 409, 214, 57], "600 K": [681, 482, 285, 106], "900 K": [725, 527, 330, 143]}, "seebeck_coefficient_with_scattering_by_density_of_states_microvolt_per_K": {"300 K": [580, 383, 190, 34], "600 K": [647, 448, 251, 65], "900 K": [683, 485, 287, 94]}, "seebeck_coefficient_by_axis_microvolt_per_K": {"a": {"300 K": [638, 439, 241, 72], "600 K": [708, 509, 311, 125], "900 K": [749, 551, 353, 160]}, "b": {"300 K": [605, 407, 212, 57], "600 K": [682, 483, 287, 112], "900 K": [731, 533, 336, 152]}, "c": {"300 K": [604, 406, 211, 52], "600 K": [672, 474, 276, 89], "900 K": [708, 509, 311, 117]}}, "conductivity_over_relaxation_time_1e18_per_ohm_m_s": {"300 K": [0.017, 0.17, 1.7, 16], "600 K": [0.017, 0.17, 1.7, 15], "900 K": [0.015, 0.15, 1.5, 14]}, "conductivity_over_relaxation_time_by_axis_1e18_per_ohm_m_s": {"a": {"300 K": [0.0036, 0.037, 0.39, 5.1], "600 K": [0.0044, 0.044, 0.45, 5.0], "900 K": [0.0045, 0.046, 0.46, 4.6]}, "b": {"300 K": [0.03, 0.3, 3.0, 27], "600 K": [0.029, 0.28, 2.8, 26], "900 K": [0.026, 0.26, 2.6, 24]}, "c": {"300 K": [0.018, 0.18, 1.8, 16], "600 K": [0.017, 0.17, 1.7, 15], "900 K": [0.015, 0.15, 1.4, 12]}}, "fermi_level_below_the_valence_band_top_eV": {"300 K": [-0.12, -0.06, 0.0, 0.15], "600 K": [-0.29, -0.17, -0.05, 0.13], "900 K": [-0.49, -0.31, -0.12, 0.1]}, "conductivity_mass_in_electron_masses": {"300 K": [1.6, 1.6, 1.6, 1.7], "600 K": [1.7, 1.7, 1.7, 1.9], "900 K": [1.9, 1.9, 1.9, 2.1]}, "seebeck_mass_in_electron_masses": {"300 K": [2.4, 2.4, 2.3, 1.9], "600 K": [2.1, 2.1, 2.1, 1.9], "900 K": [2.0, 2.0, 2.0, 1.9]}, "highest_power_factor_over_relaxation_time_1e10_W_per_m_K2_s": {"300 K": 8.7, "600 K": 19, "900 K": 28}, "doping_at_that_power_factor_per_cm3": {"300 K": 2e+20, "600 K": 5e+20, "900 K": 7e+20}, "seebeck_coefficient_at_that_power_factor_microvolt_per_K": {"300 K": 155, "600 K": 160, "900 K": 169}, "gap_of_these_bands_eV": 3.83}, "ground_state": {"method": "r²SCAN", "program": "dft", "energy_above_hull_meV_per_atom": 0, "magnetic_order": "none"}, "notes_on_the_results": {"notes": ["The bands are r²SCAN's, corrected by a fit to HSE06's own levels at 51 k-points. Near the edges the fit misses a point that is left out of it by about 3 meV, on average.", "The bands have a gap of 3.83 eV, against a gap of 3.30 eV in r²SCAN with spin–orbit coupling.", "Within 0.3 eV of their top, the valence bands have maxima at Γ (one valley) and at Γ (one valley, 0.25 eV lower).", "The remaining notes are on the crystal's structure and ground state.", "Learned potentials relaxed some other structures of this formula and put them higher, and DFT didn't calculate them, so one may still be lower."]}, "run_times": {"this_property": ["r²SCAN+SOC single point with band energies, 6 runs (12 atoms, 54 k-points): from 5 s (bands at 4 k-points) to 43 s (bands at 185 k-points) on 16 vCPUs, summing to 1.8 min.", "Gaussian-process model of a hybrid's correction to the bands, 3 runs: 2 to 3 s each on 4 vCPUs (AMD EPYC), summing to 8 s.", "HSE06+SOC single point with band energies, 2 runs (12 atoms, 45 k-points, light settings): 39 s (bands at 22 k-points) and 1.9 min (bands at 17 k-points) on 16 vCPUs.", "BoltzTraP2, band interpolation and Boltzmann transport (12 atoms, 10 bands, 330 irreducible k-points): 16 s on 4 vCPUs (AMD EPYC).", "BoltzTraP2, band interpolation and search for valleys (12 atoms, 10 bands, 330 irreducible k-points): 10 s on 4 vCPUs (AMD EPYC).", "Together these used 72 vCPU-minutes."]}}